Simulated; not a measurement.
{"step": "HCOOH* → CHOH* + O*", "face": "Cu(111)", "about": "Part of a network of reactions for the thermal atomic layer deposition of Cu on itself. The slab was cut from the crystal at rev-vdW-DF2's lattice (a = 3.608 Å), and is 6.2 Å thick, with its lowest 50% of atoms held. In rev-vdW-DF2's tests of this slab with Cl, CO and an adatom, a finer k-mesh than the energies' moved an energy of adsorption by up to 0.02 eV (1.4%), a wider cell (where the site was the same) by 0.03 eV (2.2%), and more held layers by 0.04 eV (3.0%), where the percentages are of those energies' mean size.", "method": "Plane-wave PAW DFT in our DFT code. rev-vdW-DF2 made the structures and vibrations, from starts that learned potentials proposed, and r²SCAN+rVV10, optB88-vdW and RPBE are single points on those structures. optB88-vdW is close kin to rev-vdW-DF2, so their agreement shows little, and RPBE has no dispersion, so it binds large fragments too weakly. A star marks what is adsorbed. Each fragment is alone in its cell on a clean face, where a film that grows is crowded and rough. Energies are electronic, with no zero-point energy unless they say so. The slab is Cu64, with its lowest 32 atoms held, in a cell of 0.90 nm² by 22.5 Å, with a dipole correction. Its k-mesh is 2×2 shifted for structures and 4×4 shifted for energies, which are extrapolated from a Gaussian smearing of 0.2 eV. Each energy had a search for lower electronic states. rev-vdW-DF2's also tested for a magnet, and the other methods have spin only where it found one. Wavenumbers are with the slab held still, so by the reduced mass the stretch of a bond to one of its atoms is too low, by up to about half where that atom is much the lighter. Reactants and products are each at their lowest found, and apart, from runs that aren't among those timed here. Free molecules and solids were relaxed in rev-vdW-DF2 too, in cells and meshes of their own, and each method has one cutoff for them and the slab. Atoms count as bonded within 1.22 times the sum of their covalent radii plus 0.1 Å, and hollows of different stacking aren't told apart.", "search": "The learned potential PET-MAD began 18 scans and 40 guesses with the bonds half made, and refined the lowest, which it also tried at 24 other places. Another learned potential climbed from 32 copies of the lowest tops. DFT tried 3 of the lowest paths, and a lower one may exist. Moves between sites and conformers are taken to be faster than the step. One calculator jumped between all these structures, which is the likely cause of any warning on its trajectory's energy.", "known_errors": ["Against 15 barriers of small molecules on Ru, Rh, Ir and NiAl, derived from measurements (three are those of functionals that match molecular beams, one of them RPBE), the mean absolute error was 0.41 eV (46% of the mean size) in rev-vdW-DF2, 0.50 (55%) in r²SCAN+rVV10, 0.35 (39%) in optB88-vdW and 0.16 (18%) in RPBE. On average rev-vdW-DF2 put the 7 from the gas 0.56 eV (77%) too low, the 5 splittings on the surface 0.29 eV (31%) too low and the 3 recombinations 0.28 eV (22%) too high. In rev-vdW-DF2, 29 differences between them of over 0.2 eV (0.87 on average) were 58% off, and 86% had the right sign. So rev-vdW-DF2 missed our pass mark (0.2 eV and 25%, with differences under 50% off and 85% right in sign). RPBE met it. Trends between faces are barely tested. No measured case had a halogen, a precursor or a large ligand, or was on Mo or a silicide.", "A random 162 steps were searched again on PET-MAD alone, about three times as hard and from another seed. In rev-vdW-DF2 its top was over 0.1 eV lower (about 14% of a typical barrier) in 24, and that much higher in 11. Only 10 of the lower ones were converged saddles that lead to the products, and those were at most 0.5 eV lower.", "As a test of the program alone, VASP made r²SCAN+rVV10 single points on the same structures for 1099 steps of smaller fragments without spin. Its barriers differed from our DFT code's by a mean 0.004 eV (0.6% of their mean size), and by at most 0.03."], "outcome": "The top is a saddle that was converged on DFT's forces, with a negative curvature along its mode. DFT relaxations from its two sides gave the structures before and after it. Those could stop at 0.05 eV/Å, so either may be a shelf and no true minimum.", "top_above_the_reactants_eV": {"rev-vdW-DF2": 1.87, "r²SCAN+rVV10": 1.74, "optB88-vdW": 1.86, "RPBE": 2.22, "range": "0.48 eV, 25% of their mean size (0.13 eV without RPBE)"}, "top_above_the_free_molecule_eV": {"rev-vdW-DF2": 1.45, "r²SCAN+rVV10": 1.12, "optB88-vdW": 1.39, "RPBE": 2.33, "range": "1.21 eV, 77% of their mean size (0.33 eV without RPBE)", "signs": "agree"}, "reaction_energy_eV": {"rev-vdW-DF2": 1.61, "r²SCAN+rVV10": 1.42, "optB88-vdW": 1.63, "RPBE": 1.96, "range": "0.54 eV, 33% of their mean size (0.21 eV without RPBE)", "signs": "agree"}, "rates": {"about": "By transition-state theory, at kT/h over the highest in free energy of the top and the two sides, with no tunnelling, diffusion or count of equivalent paths. Where two fragments meet, a constant is per site, and is to be multiplied by both coverages. The adsorbate's atoms vibrate harmonically on a rigid slab, with imaginary modes and those under 50 cm⁻¹ raised to that, which understates the entropy of what is loosely bound.", "°C": [200, 300, 400], "forward": {"rev-vdW-DF2_zero_point_change_to_the_top_eV": -0.05, "rev-vdW-DF2_prefactor_over_the_top_at_300_°C_per_s": "3.1e+11", "log10_rate_constant_per_s": {"rev-vdW-DF2": [-8.0, -4.5, -2.1], "r²SCAN+rVV10": [-6.6, -3.4, -1.2], "optB88-vdW": [-7.8, -4.4, -2.0], "RPBE": [-11.7, -7.6, -4.7], "range": [5.1, 4.2, 3.5], "range_without_RPBE": [1.4, 1.1, 0.9]}}, "backward": {"rev-vdW-DF2_zero_point_change_to_the_top_eV": 0.01, "rev-vdW-DF2_prefactor_over_the_top_at_300_°C_per_s": "3.4e+12", "log10_rate_constant_per_s": {"rev-vdW-DF2": [9.6, 10.1, 10.5], "r²SCAN+rVV10": [8.9, 9.5, 10.0], "optB88-vdW": [9.9, 10.4, 10.7], "RPBE": [9.6, 10.1, 10.5], "range": [1.0, 0.9, 0.7], "range_without_RPBE": [1.0, 0.9, 0.7]}}, "from_the_gas": {"about": "Of an ideal gas that is trapped at every collision, and then either leaves or takes this step, on 15 sites a nm².", "collisions_per_site_and_s_at_10_Pa": [12000.0, 11000.0, 10000.0], "log10_chance_per_collision": {"rev-vdW-DF2": [-19.8, -17.0, -15.1], "r²SCAN+rVV10": [-16.4, -14.2, -12.6], "optB88-vdW": [-19.2, -16.5, -14.6], "RPBE": [-29.2, -24.8, -21.7], "range": [12.8, 10.6, 9.1], "range_without_RPBE": [3.4, 2.8, 2.5]}}}, "in_rev-vdW-DF2": {"apart": {"HCOOH*": "O to 1 Cu", "CHOH*": "C to 2 Cu", "O*": "O to 3 Cu"}, "along_the_path": {"before": {"eV_against_the_top_on_the_structures_mesh": -1.94, "parting_O1–C2_Å": 1.23, "bonded": "O to 1 Cu"}, "top": {"eV_against_the_top_on_the_structures_mesh": 0.0, "parting_O1–C2_Å": 2.03, "bonded": "O to 3 Cu; C to 1 Cu"}, "after": {"eV_against_the_top_on_the_structures_mesh": -0.27, "parting_O1–C2_Å": 3.06, "bonded": "O to 3 Cu; C to 1 Cu"}}, "at_the_top": {"bonds_to_the_slab_Å": {"O1–Cu(s)": [1.93, 1.94, 2.02], "C2–Cu(s)": [1.97]}, "own_bonds_Å": {"C2–H3": 1.1, "C2–O4": 1.33, "O4–H5": 0.98}, "bader_charge_e": -0.85, "bader_charges_e": {"O1": -0.93, "C2": 0.55, "H3": 0.07, "O4": -1.08, "H5": 0.54}, "work_function_eV": {"clean": 5.02, "with_it": 4.99}, "d_band_centre_of_the_bonded_atoms_when_clean_eV": -2.44, "largest_move_of_a_slab_atom_Å": 0.19, "wavenumbers_cm-1": "244i 81 131 217 273 351 410 422 583 964 1174 1227 1382 3016 3405", "structure_Å": "O1 0.00 0.00 1.24; C2 -1.66 -0.91 1.97; H3 -1.00 -1.57 2.55; O4 -2.20 -0.04 2.81; H5 -2.86 0.52 2.34; Cu(s) 1.46 0.87 0.14; Cu(s) -1.15 0.95 0.00; Cu(s) 0.24 -1.45 -0.02; Cu(s) -2.36 -1.37 0.19"}}, "notes": ["In RPBE the reactant lies above the free molecule at this structure, so that method's rates here mean little.", "No barrier was sought between the gas and its adsorbed state."], "run_times": ["a search for a fragment's poses with the learned potential PET-MAD (69 atoms): 529 s on 16 vCPUs (AMD EPYC).", "a search for a step's saddles with the learned potential PET-MAD (69 atoms): 1,847 s on 16 vCPUs (AMD EPYC).", "rev-vdW-DF2 search for a saddle and its ends in our DFT code, with the learned potential PET-MAD choosing the steps (69 atoms): 829 s on 16 vCPUs (AMD EPYC).", "rev-vdW-DF2 relaxation of a slab in our DFT code (64 atoms): 33 s on 16 vCPUs (AMD EPYC).", "rev-vdW-DF2 single point on a slab in our DFT code, with a search for lower electronic states, 3 runs (64 to 69 atoms): 61 to 569 s each on 16 vCPUs (AMD EPYC, Intel Xeon).", "r²SCAN+rVV10 single point on a slab in our DFT code, with a search for lower electronic states, 2 runs (64 to 69 atoms): 156 to 2,088 s each on 16 vCPUs (AMD EPYC, Intel Xeon).", "optB88-vdW single point on a slab in our DFT code, with a search for lower electronic states, 2 runs (64 to 69 atoms): 51 to 175 s each on 16 vCPUs (AMD EPYC, Intel Xeon).", "RPBE single point on a slab in our DFT code, with a search for lower electronic states, 2 runs (64 to 69 atoms): 42 to 57 s each on 16 vCPUs (AMD EPYC, Intel Xeon).", "searches for saddles and their ends with a learned potential, and not DFT (69 atoms): 30 s on one shared H100.", "rev-vdW-DF2 force constants of an adsorbate by finite differences in our DFT code (69 atoms): 381 s on 16 vCPUs (Intel Xeon)."]}